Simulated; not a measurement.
{"formula": "Ba3In2Ga2", "space_group": "Immm", "property": "magnetic ground state among collinear orders", "method": {"name": "r²SCAN", "program": "dft", "known_error": "On metals with no moment on V to Ni or in an f shell in our tests, it told rightly whether a magnet has a net moment or is an antiferromagnet in 4 of 7, gave moments to 7 of 18 that have no magnetic order, and made weak magnets' moments several times too large. Its competing phases and elements may have used any of our builds. Put on one zero, their energies agreed within 0.13 meV per atom in nine of ten, but about one magnetic run in fifty ended in another state."}, "notes": ["The moments are spins alone, and a site's is that within a sphere whose radius is about 0.4 of its atom's shortest bond."], "caution": "Some of these results are doubtful; see the notes after them.", "structure": {"cell": {"a": 4.761, "b": 4.995, "c": 21.343}, "sites": [["Ba", "2a", 0, 0, 0], ["Ba", "4j", 0.5, 0, 0.1804], ["In", "4j", 0.5, 0, 0.3692], ["Ga", "4i", 0, 0, 0.4407]], "relaxed_in": "r²SCAN", "starting_structure": "a calculated one from the Alexandria database"}, "values": {"magnetic_order": "antiferromagnetic", "kind_of_order_is_decided_in_this_method": true, "net_moment_μB_per_formula_unit": 0.0, "site_moments_μB": {"In": [0.1, -0.1], "Ga": [0.09, -0.09]}, "list_of_orders": [{"order": "the ground state's order", "energy_meV_per_magnetic_atom": -12.1}, {"order": "parallel spins", "energy_meV_per_magnetic_atom": 0}]}, "ground_state": {"method": "r²SCAN", "program": "dft", "energy_above_hull_meV_per_atom": 32}, "notes_on_the_results": {"notes": ["By their coarse meshes of k-points, the list's energies can be several meV off.", "Spins are opposed in all of the Ga–Ga pairs at 2.53 Å and in all of the Ga–In pairs at 2.83 Å. Only some starts reach its moments, and DFT often gives such a metal moments that the real one lacks, so this one's may not be real.", "This is the lowest state found from seven collinear starts. The list's distances and energies, per In or Ga atom, are from rougher runs with fewer k-points, on the structure relaxed from parallel spins. With the two compared states relaxed and with the full k-points, this state lies 23 meV per In or Ga atom below parallel spins. Most of the moment lies outside the spheres of the atoms that count as magnetic, so these energies aren't couplings between those atoms' spins."]}}